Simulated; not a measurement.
{"formula": "TlCdSnCl5", "space_group": "C2/c", "property": "relaxed structure and formation energy", "method": {"name": "r²SCAN+rVV10", "program": "our DFT code"}, "notes": ["A learned potential took the relaxation's first steps, and DFT finished it. No distortion of lower symmetry was looked for, except any that an order of spins or orbitals brings, so the crystal may be unstable against one.", "The values with spin–orbit coupling rest on a further run, with no atom moved. All the others leave it out. In our tests on six compounds, our DFT code and VASP differed by 0.01 eV per atom on average in the coupling's effect on the formation energy.", "The hull is built from a list of measured and predicted phases of these elements, in the same method. Most of those were relaxed by a learned potential and then loosely by DFT, which in a few left the potential's cell as it was.", "Without spin–orbit coupling, which lowers free atoms of Tl, Pb, Bi and Po, the cohesive energy is too high.", "A label such as Cl1 counts that element's sites, in the structure's order.", "The formation energy is relative to hcp Tl, hcp Cd, grey Sn and Cl₂ molecules.", "Our list of phases has no other structure of this formula, so none was compared.", "Without spin–orbit coupling, the gap in r²SCAN+rVV10 of a halide of Tl or Pb is typically about 10% too narrow.", "With spin–orbit coupling a gap in r²SCAN+rVV10 is usually too narrow, so it needn't be nearer the real one than the gap without."], "structure": {"cell": {"a": 8.916, "b": 12.307, "c": 9.693, "beta": 111.96}, "sites": [["Tl", "4e", 0, 0.3507, 0.25], ["Cd", "4e", 0, 0.6779, 0.25], ["Sn", "4a", 0, 0, 0], ["Cl", "4e", 0, 0.1032, 0.25], ["Cl", "8f", 0.1308, 0.2085, 0.617], ["Cl", "8f", 0.1784, 0.4324, 0.9633]], "relaxed_in": "r²SCAN+rVV10", "before_relaxation": {"source": "a calculated one from the Alexandria database", "space_group": "C2/c", "cell": {"a": 9.287, "b": 12.514, "c": 10.206, "beta": 113.39}, "sites": [["Tl", "4e", 0, 0.3393, 0.25], ["Cd", "4e", 0, 0.6814, 0.25], ["Sn", "4a", 0, 0, 0], ["Cl", "4e", 0, 0.0899, 0.25], ["Cl", "8f", 0.1237, 0.2077, 0.6185], ["Cl", "8f", 0.1798, 0.4392, 0.9421]]}}, "values": {"formation_energy_eV_per_atom": -1.221, "energy_above_hull_meV_per_atom": 99, "cohesive_energy_eV_per_atom": 2.93, "band_gap_eV": 2.94, "gap_is_direct": false, "least_direct_gap_eV": 2.99, "density_g_per_cm3": 4.13, "volume_Å3_per_atom": 30.83, "magnetic_order": "none", "formation_energy_with_spin_orbit_eV_per_atom": -1.192, "band_gap_with_spin_orbit_eV": 2.84, "least_direct_gap_with_spin_orbit_eV": 2.93, "dimensions_of_bonding": 3, "is_polar": false, "nearest_neighbours_Å": {"Cd–Cl": 2.47, "Sn–Cl": 2.74, "Tl–Cl": 3.05}, "neighbours": {"Tl": "5 Cl (1 at 3.05, 2 at 3.14 and 2 at 3.39 Å) [4 more Cl at 3.74 to 3.82 Å]", "Cd": "4 Cl (2 at 2.47 and 2 at 2.49 Å) [CdCl₄ tetrahedron, angles 99 to 118°]", "Sn": "6 Cl (2 at 2.74, 2 at 2.87 and 2 at 2.88 Å) [SnCl₆ octahedron, angles 78 to 102°]", "Cl1": "2 Sn at 2.74 Å (125° apart) and 1 Tl at 3.05 Å", "Cl2": "1 Cd at 2.47 Å, 1 Sn at 2.87 Å and 1 Tl at 3.14 Å", "Cl3": "1 Cd at 2.49 Å, 1 Sn at 2.88 Å (Cd–Cl–Sn 124°) and 1 Tl at 3.39 Å"}, "lowest_mixture_of_other_formulas": [{"formula": "TlCdCl3", "space_group": "Pnma", "share_of_atoms": 0.625, "formation_energy_eV_per_atom": -1.38, "structure_is_from": "the Materials Project"}, {"formula": "SnCl2", "space_group": "Pnma", "share_of_atoms": 0.375, "formation_energy_eV_per_atom": -1.218, "structure_is_from": "the Materials Project"}], "energy_above_that_mixture_meV_per_atom": 99}, "notes_on_the_results": {"notes": ["Through its 5 Cl, Tl shares edges with 1 Cd and 2 Sn, and corners with 2 Cd and 2 Sn. Through its 4 Cl, Cd shares an edge with 1 Tl, and corners with 2 Tl and 4 Sn. Through its 6 Cl, Sn shares edges with 2 Tl, and corners with 2 Tl, 4 Cd and 2 Sn (Sn–Cl–Sn 125°).", "No moments survive from a start with parallel spins.", "The band gap is indirect, from the zone-boundary point k = (0, 1, 0) to a point near k = (0.41, 0.51, −0.53). The least direct gap lies at the zone-boundary point k = (0.5, 0.5, 0). Here k is in the reciprocal axes of the conventional cell."], "on_the_method": {"known_error": "On compounds with a large volume per atom in our tests, it missed measured formation enthalpies by 0.06 eV per atom and volumes by 1.7% on average. Its competing phases and elements may have used any of our builds. Put on one zero, their energies agreed within 0.13 meV per atom in nine of ten, but about one magnetic run in fifty ended in another state."}}, "run_times": {"relaxation_and_ground_state": ["The learned potential PET-MAD, first guess at the structure, which DFT may not use (16 atoms): 10 s on 4 vCPUs (AMD EPYC).", "Our DFT code, r²SCAN+rVV10 single point (16 atoms, 3×3×3 k-mesh, spin-polarised): 9 s on 16 vCPUs (Intel Xeon).", "Our DFT code, r²SCAN+rVV10 single point (16 atoms, 16 k-points): 20 s on 4 vCPUs (Intel Xeon).", "Our DFT code, r²SCAN+rVV10 relaxation, 2 runs (16 atoms): 18 s (84 k-points, 2 steps) and 22 s (3×3×3 k-mesh, 7 steps) on 16 vCPUs (Intel Xeon).", "Our DFT code, r²SCAN+rVV10 single point with band energies, 3 runs (16 atoms, 3×3×3 k-mesh): from 13 s (bands at 57 k-points) to 15 s (bands at 63 k-points) on 16 vCPUs (Intel Xeon), summing to 42 s.", "Our DFT code, r²SCAN+rVV10+SOC single point with band energies, 2 runs (16 atoms, 16 k-points): 22 s (bands at 12 k-points) and 30 s (with a search for the band edges over many further k-points) on 16 vCPUs.", "Together these used 40 vCPU-minutes."]}}